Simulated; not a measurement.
{"formula": "CdSO4·H2O", "space_group": "P2_1/c", "property": "band gap under pressure", "method": {"name": "r²SCAN, from cells of slightly less and more volume with the shape and atoms relaxed, at 0 K", "program": "dft", "known_error": "In our tests of r²SCAN on nine mostly stiff crystals without moments, the gap's dE/d ln V was on average 1.0 eV from the measured one and its dE/dP 7 meV per GPa, though a soft crystal's error per GPa can be many times that."}, "notes": ["The remaining notes are on the crystal's structure and ground state.", "The gap in r²SCAN is typically 20 to 30% too narrow, by our tests."], "values": {"gap_slope_with_pressure_meV_per_GPa": 94.6, "gap_slope_with_log_volume_eV": -3.4, "least_direct_gap_slope_with_log_volume_eV": -3.4, "hydrostatic_bulk_modulus_GPa": 36.0}, "structure": {"cell": {"a": 7.646, "b": 7.438, "c": 8.168, "beta": 122.5}, "sites": [["Cd", "4e", 0.2162, 0.2389, 0.4547], ["H", "4e", 0.2071, 0.5199, 0.6908], ["H", "4e", 0.4267, 0.0696, 0.3003], ["S", "4e", 0.2562, 0.6185, 0.2425], ["O", "4e", 0.1135, 0.7356, 0.6148], ["O", "4e", 0.1328, -0.0001, 0.7885], ["O", "4e", 0.2771, 0.098, 0.235], ["O", "4e", 0.3302, 0.5142, 0.1349], ["O", "4e", 0.4351, 0.6979, 0.4161]], "relaxed_in": "r²SCAN", "starting_structure": "a calculated one from the Materials Project"}, "ground_state": {"method": "r²SCAN", "program": "dft", "energy_above_hull_meV_per_atom": 0, "band_gap_eV": 4.39, "magnetic_order": "none"}, "notes_on_the_results": {"notes": ["With 2% less and more volume (steps of 0.02 in ln V), and the shape and atoms relaxed, the pressure changes by +0.75 and −0.69 GPa, which is a bulk modulus of 36.0 GPa. Each 1% of volume changes a by 0.05%, b by 0.17% and c by 0.56%, and the angles too.", "The r²SCAN gap changes by +69 meV when squeezed and by −67 meV when stretched, so dE/d ln V is −3.40 eV and dE/dP is 94.6 meV per GPa.", "The gap stays direct, so the least direct gap has nearly the same slope."]}, "run_times": {"this_property": ["r²SCAN relaxation in a fixed cell, 7 runs (36 atoms, 5×5×5 k-mesh): from 17 s (4 steps) to 81 s (6 steps) on 16 vCPUs, summing to 5.0 min.", "r²SCAN single point with band energies, 3 runs (36 atoms, 3×3×3 k-mesh, bands at 38 k-points): 24 to 40 s each on 16 vCPUs (Intel Xeon), summing to 90 s.", "Together these used 1.7 vCPU-hours."]}}